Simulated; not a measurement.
{"formula": "BaLaMg2", "space_group": "P4/mmm", "property": "Bader charges", "method": {"name": "r²SCAN, with Bader's analysis of the density", "program": "our DFT code", "known_error": "In our tests on over 100 crystals, our DFT code's and VASP's mean charges of an element differed by 0.01 e in the median, and by about 0.3 e at most, in perchlorates, where our DFT code's match a calculation with all the electrons."}, "notes": ["A Bader charge is not an oxidation state: in a salt it's usually smaller, and in an alloy it also counts how the atoms share the space.", "Our own script averages the atoms' charges, and gives any maximum of the density on a bond between two like atoms of a non-metal or metalloid to those atoms."], "caution": "Some of these results are doubtful; see the notes after them.", "structure": {"cell": {"a": 4.169, "c": 8.406}, "sites": [["Ba", "1a", 0, 0, 0], ["La", "1b", 0, 0, 0.5], ["Mg", "2h", 0.5, 0.5, 0.2869]], "relaxed_in": "r²SCAN", "starting_structure": "a calculated one from the Alexandria database"}, "values": {"mean_charges_e": null}, "ground_state": {"method": "r²SCAN", "program": "our DFT code", "energy_above_hull_meV_per_atom": 39, "magnetic_order": "ferromagnetic", "kind_of_order_is_decided_in_this_method": false}, "notes_on_the_results": {"notes": ["A run for this analysis departs from the ground state's: a moment differs by 0.23 μB. So one of the two isn't converged, or they are in different states. For that reason its figures, which follow, don't count as the crystal's values.", "Bader charges, in e, as each element's mean: Ba +0.91, La +0.60 and Mg −0.75.", "The atoms' regions have mean volumes, in Å³, of: Ba 35.6, La 35.1 and Mg 37.7.", "The remaining notes are on the crystal's structure and ground state.", "The magnetic order is undecided, since the lowest states are too close to rank with confidence. DFT often gives a metal weak moments that the real one lacks, so this one's may not be real."]}, "run_times": {"this_property": ["Our DFT code, r²SCAN single point with Bader charges, 2 runs (4 atoms, 1,440 k-points, spin-polarised): 70 to 80 s each on 4 vCPUs (AMD EPYC)."]}}